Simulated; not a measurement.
{"formula": "Sr5Nb4O15", "space_group": "P-3m1", "property": "orbital make-up of the electronic states", "method": {"name": "r²SCAN, with Löwdin's projections of the states", "program": "our DFT code", "known_error": "In our tests on 61 crystals, our DFT code and VASP agreed within 0.05 eV on a centre and 1 point on a share nine times in ten, but another choice of orbitals often changes a share by 10 to 60% of itself, and typically moves a centre by 0.1 eV, or by 0.3 for an early metal's d and 0.7 for a metal's p."}, "notes": ["Our DFT code projects the states on free atoms' orbitals, made orthogonal by Löwdin's method, and our own script averages over energy, so counts and shares are approximate.", "A shell's centre is the mean energy of the middle 80% of its filled states, over all its element's atoms, and its marks are the means around their 10% and 90% points. Its count includes its share of the bonds, so a formally empty shell has one too.", "What a shell has below the lowest energy that is counted, as in the 2s bands of N, O and F, is left out, so its count can be short.", "Energies are from the valence-band top, and states are counted down to −12 eV. A shell may have gaps between its marks, so its centre is a mean and needn't be a level. Weight in a distant band can pull a mark far out, and the centre too.", "The shares of the highest filled and the lowest empty state are means over any states that are degenerate with them. Those within 0.3 eV can differ, since a flatter band nearby can outweigh that state.", "The rest of the states lies in shells that aren't named, such as most elements' outer s, or in no orbital, as between the atoms. Most metals' empty p shells aren't projected on, so their neighbours' counts and shares take in part of that weight.", "The empty d shell of Sr is projected on for the shares, and not for the counts.", "The d shell of Sr is wide enough to take in part of the neighbours' states, so its weight in the filled states can be too high.", "The remaining notes are on the crystal's structure and ground state.", "In a wide-gap oxide of Ti, V, Nb, Ta, Mo or W, the gap in r²SCAN is typically 0 to 15% below the measured edge of absorption, by our tests."], "caution": "The crystal's structure or ground state is in some doubt; see the notes after the results.", "values": {"filled_shells": {"Nb 4d": {"electrons_per_atom": 2.6, "centre_eV": -3.52, "lower_mark_eV": -4.8, "upper_mark_eV": -1.9}, "O 2p": {"electrons_per_atom": 5.0, "centre_eV": -2.04, "lower_mark_eV": -4.1, "upper_mark_eV": -0.6}}, "shares_within_0.3_eV_of_the_valence_band_top_percent": {"O 2p": 98, "Sr 4d": 1, "the rest": 1}, "shares_within_0.3_eV_of_the_conduction_band_bottom_percent": {"Nb 4d": 76, "O 2p": 18, "Sr 4d": 3, "the rest": 3}, "shares_of_the_highest_filled_state_percent": {"O 2p": 99, "the rest": 1}, "shares_of_the_lowest_empty_state_percent": {"Nb 4d": 77, "O 2p": 13, "Sr 4d": 3, "the rest": 7}}, "structure": {"cell": {"a": 5.666, "c": 11.502}, "sites": [["Sr", "1a", 0, 0, 0], ["Sr", "2d", "1/3", "2/3", 0.2183], ["Sr", "2d", "1/3", "2/3", 0.5629], ["Nb", "2c", 0, 0, 0.321], ["Nb", "2d", "1/3", "2/3", 0.894], ["O", "3e", 0.5, 0, 0], ["O", "6i", 0.1656, 0.8344, 0.8062], ["O", "6i", 0.169, 0.831, 0.3917]], "relaxed_in": "r²SCAN", "starting_structure": "a guess, made by putting other elements into another crystal's structure, and relaxing or resizing it with learned potentials"}, "ground_state": {"method": "r²SCAN", "program": "our DFT code", "energy_above_hull_meV_per_atom": 15, "magnetic_order": "none"}, "notes_on_the_results": {"notes": ["The remaining notes are on the crystal's structure and ground state.", "The crystal lies 15 meV per atom above another structure of this formula, a measured one (COD 8101224) in space group P-3c1."]}, "run_times": {"this_property": ["Our DFT code, r²SCAN single point with density of states, 2 runs (24 atoms, 75 k-points, 720-point k-mesh for the density of states): 28 to 29 s each on 16 vCPUs (AMD EPYC).", "Of these, the runs added for the analysis of the shells (methods run: r²SCAN) used 7.5 vCPU-minutes.", "Of these, the runs added for the analysis of the band edges (methods run: r²SCAN) used 7.7 vCPU-minutes.", "A calculation may also rest on runs that weren't added for it."]}}